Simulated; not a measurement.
{"formula": "SrBi2Ta2O9", "space_group": "Cmc2_1", "property": "infrared spectrum", "method": {"name": "r²SCAN, from the harmonic vibrations at Γ and the Born charges", "program": "dft", "known_error": "In our tests of r²SCAN on 200 measured infrared and Raman lines of 41 crystals, half of the frequencies were within 1.6% and nine in ten within 7%, soft ones worst, but no intensity was compared with a measurement."}, "notes": ["By symmetry, the optical modes are 20A2, seen in Raman spectra alone; and 21A1 + 19B1 + 21B2, seen in both Raman and infrared spectra.", "The lines are at their harmonic, transverse frequencies. Stability away from Γ wasn't calculated. Only some are described one by one, mostly the strongest. Intensities are areas, averaged over directions and for a mole of the formula as it's written. A relative one has the largest as 100, and is null where symmetry forbids the line. Brackets give the direction of the field that is absorbed. Only the main shares of the kinetic energy are given. A line with no motion named may still stretch bonds.", "r²SCAN can greatly overstate the polar distortion of a salt of Pb or Bi, and the frequencies and the static permittivity may then be well off.", "The values leave out spin–orbit coupling."], "caution": "Some of these results are doubtful; see the notes after them.", "structure": {"cell": {"a": 25.135, "b": 5.552, "c": 5.558}, "sites": [["Sr", "4a", 0, 0.2479, 0], ["Bi", "8b", 0.1999, 0.2819, 0.0868], ["Ta", "8b", 0.0833, 0.2521, 0.497], ["O", "4a", 0, 0.2068, 0.4828], ["O", "8b", 0.0675, 0.491, 0.7453], ["O", "8b", 0.0836, 0.0133, 0.2252], ["O", "8b", 0.1567, 0.3169, 0.4772], ["O", "8b", 0.2502, 0.0203, 0.2955]], "relaxed_in": "r²SCAN", "starting_structure": "a measured one from the Crystallography Open Database"}, "values": {"infrared_active_lines": 61, "strongest_line_cm-1": 188, "its_intensity_km_per_mol": 3112, "total_intensity_km_per_mol": 21468, "highest_polar_longitudinal_frequency_cm-1": 922, "lines": [{"frequency_cm-1": 37, "symmetry": "B2 (∥ b)", "relative_intensity": 3, "raman_active": true, "kinetic_energy": "Bi 59%, Ta 25%"}, {"frequency_cm-1": 51, "symmetry": "B1 (∥ a)", "relative_intensity": 18, "raman_active": true, "kinetic_energy": "Bi 59%, O 25%"}, {"frequency_cm-1": 183, "symmetry": "B2 (∥ b)", "relative_intensity": 89, "raman_active": true, "kinetic_energy": "O 55%, Ta 26%"}, {"frequency_cm-1": 188, "symmetry": "A1 (∥ c)", "relative_intensity": 100, "raman_active": true, "kinetic_energy": "O 76%"}, {"frequency_cm-1": 191, "symmetry": "B2 (∥ b)", "relative_intensity": 35, "raman_active": true, "kinetic_energy": "Ta 54%, O 35%"}, {"frequency_cm-1": 316, "symmetry": "B1 (∥ a)", "relative_intensity": 57, "raman_active": true, "kinetic_energy": "O 77%, Ta 21%"}, {"frequency_cm-1": 503, "symmetry": "B1 (∥ a)", "relative_intensity": 45, "raman_active": true, "kinetic_energy": "O 99%", "motion": "stretches Ta–O"}, {"frequency_cm-1": 588, "symmetry": "A1 (∥ c)", "relative_intensity": 69, "raman_active": true, "kinetic_energy": "O 99%", "motion": "stretches Ta–O"}, {"frequency_cm-1": 596, "symmetry": "B2 (∥ b)", "relative_intensity": 67, "raman_active": true, "kinetic_energy": "O 99%", "motion": "stretches Ta–O"}, {"frequency_cm-1": 922, "symmetry": "A2", "relative_intensity": null, "raman_active": true, "kinetic_energy": "O 100%", "motion": "stretches Ta–O"}], "all_absorbing_lines_cm-1": [37, 43, 51, 68, 70, 72, 77, 78, 96, 116, 117, 136, 137, 141, 145, 146, 147, 153, 159, 159, 166, 183, 188, 191, 212, 213, 215, 237, 239, 242, 243, 249, 269, 271, 293, 302, 314, 316, 326, 338, 353, 369, 404, 424, 428, 437, 450, 456, 462, 503, 518, 572, 588, 596, 622, 633, 635, 643, 753, 779, 921], "their_relative_intensities": [3, 3, 18, 9, 1, 0, 3, 0, 1, 10, 3, 0, 6, 11, 8, 3, 0, 1, 9, 11, 2, 89, 100, 35, 12, 7, 8, 0, 2, 12, 5, 5, 7, 2, 1, 0, 2, 57, 2, 4, 8, 11, 0, 0, 0, 0, 10, 0, 0, 45, 1, 0, 69, 67, 11, 4, 1, 1, 7, 1, 0]}, "ground_state": {"method": "r²SCAN", "program": "dft", "energy_above_hull_meV_per_atom": 0, "magnetic_order": "none"}, "notes_on_the_results": {"notes": ["The second strongest line, at 183 cm⁻¹, is 89% as strong as the strongest, so a small error could make them change places.", "The Born charges, as means over directions and each element's atoms, are 2.55 for Sr, 4.44 for Bi, 7.70 for Ta and −2.98 for O.", "The remaining notes are on the crystal's structure and ground state.", "Without spin–orbit coupling, a wide gap in r²SCAN of an oxide of Bi is typically within about 10% of the measured edge of absorption."]}, "run_times": {"this_property": ["r²SCAN DFPT Γ-point phonons, permittivity and Born charges with their ground state (28 atoms, 48 k-points, 96-point k-mesh for the field's response in a reduced basis): 34 min on 16 vCPUs (AMD EPYC)."]}}